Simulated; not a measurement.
{"formula": "In5Ga", "space_group": "Cmmm", "property": "relaxed structure and formation energy", "method": {"name": "r²SCAN", "program": "dft", "known_error": "On alloys and other crystals with few anions or none in our tests, it missed measured formation enthalpies by 0.05 eV per atom and volumes by 1.5% on average. Its competing phases and elements may have used any of our builds. Put on one zero, their energies agreed within 0.13 meV per atom in nine of ten, but about one magnetic run in fifty ended in another state."}, "notes": ["A learned potential took the relaxation's first steps, and DFT finished it. No distortion of lower symmetry was looked for, except any that an order of spins or orbitals brings, so the crystal may be unstable against one.", "The hull is built from a list of measured and predicted phases of these elements, in the same method. Most of those were relaxed by a learned potential and then loosely by DFT, which in a few left the potential's cell as it was.", "The states at the Fermi level are averaged over about 0.1 eV.", "A label such as In1 counts that element's sites, in the structure's order.", "The formation energy is relative to tetragonal In and α-Ga.", "Our list of phases has no other structure of this formula, so none was compared."], "caution": "Some of these results are doubtful; see the notes after them.", "structure": {"cell": {"a": 5.193, "b": 12.999, "c": 4.451}, "sites": [["In", "2a", 0, 0, 0], ["In", "4i", 0, 0.343, 0], ["In", "4j", 0, 0.1675, 0.5], ["Ga", "2c", 0.5, 0, 0.5]], "relaxed_in": "r²SCAN", "before_relaxation": {"source": "a calculated one from the Alexandria database", "space_group": "Cmmm", "cell": {"a": 5.251, "b": 13.369, "c": 4.426}, "sites": [["In", "2a", 0, 0, 0], ["In", "4i", 0, 0.3424, 0], ["In", "4j", 0, 0.1673, 0.5], ["Ga", "2c", 0.5, 0, 0.5]]}}, "values": {"formation_energy_eV_per_atom": 0.04, "energy_above_hull_meV_per_atom": 56, "cohesive_energy_eV_per_atom": 2.43, "band_gap_eV": 0.0, "states_at_fermi_level_per_eV_per_atom": 0.42, "unenhanced_sommerfeld_coefficient_mJ_per_K2_per_mol_of_atoms": 0.99, "density_g_per_cm3": 7.12, "volume_Å3_per_atom": 25.04, "magnetic_order": "none", "dimensions_of_bonding": 3, "is_polar": false, "nearest_neighbours_Å": {"In–Ga": 3.02, "In–In": 3.11}, "neighbours": {"In1": "8 In (4 at 3.11 and 4 at 3.30 Å) and 4 Ga at 3.42 Å [cuboctahedron]", "In2": "2 Ga at 3.02 Å and 10 In at 3.19 to 3.55 Å [cuboctahedron]", "In3": "10 In at 3.11 to 3.42 Å and 2 Ga at 3.39 Å [cuboctahedron]", "Ga": "12 In (4 at 3.02, 4 at 3.39 and 4 at 3.42 Å) [cuboctahedron]"}, "lowest_mixture_of_other_formulas": [{"formula": "In", "space_group": "Cmce", "share_of_atoms": 0.833, "formation_energy_eV_per_atom": -0.019, "lies_below_the_elements_reference": true, "structure_is_by_analogy": true}, {"formula": "Ga", "share_of_atoms": 0.167}], "energy_above_that_mixture_meV_per_atom": 56}, "notes_on_the_results": {"notes": ["In a separate calculation of its elastic constants at 0 K, a strain lowered the structure's energy, so it came out mechanically unstable. These values are for it undistorted.", "No moments survive from a start with parallel spins."]}, "run_times": {"relaxation_and_ground_state": ["The learned potential PET-MAD, first guess at the structure, which DFT may not use (6 atoms): 19 s on 4 vCPUs (Intel Xeon).", "r²SCAN single point, 3 runs (6 atoms): from 8 s (216 k-points, light settings) to 15 s (216 k-points, spin-polarised, light settings) on 4 vCPUs (AMD EPYC), summing to 33 s.", "r²SCAN relaxation (6 atoms, 240 k-points, 7 steps): 19 s on 4 vCPUs (AMD EPYC).", "r²SCAN relaxation (6 atoms, 560 k-points, 13 steps): 21 s on 16 vCPUs (AMD EPYC).", "r²SCAN single point with band energies (6 atoms, 336 k-points, bands at 250 k-points): 8 s on 16 vCPUs (AMD EPYC).", "Together these used 12 vCPU-minutes."]}}